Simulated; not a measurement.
{"material": "amorphous SiO₂/largely crystalline HfO₂ with an oxide layer of 50% Al and 50% Ta, at 10.9×10¹⁴ cations/cm²", "family": "thinner and thicker dipole layers between amorphous silica and largely crystalline hafnia", "design": {"dopant": "Ta", "codopant": "Al", "share": 50, "cations": 12}, "added_cations_1e14_per_cm2": {"Al": 5.44, "Ta": 5.44}, "method": "Learned potentials made this structure. NEP89 quenched the two films, and PET-MAD relaxed them, and then, with every mass set to 25 u, melted the middle of the stack at 5000 K, held it at 3200 K for 4.5 ps, cooled it to 1400 K in 9 ps and then to 100 K, and relaxed it. r²SCAN at 500 eV (PAW, Γ point, dipole correction) then relaxed it for up to 12 steps, towards 0.12 eV/Å. Atoms tagged 0 stayed where the potentials put them, and those tagged 2 moved as one body. The undoped stacks' and crystalline oxides' values were calculated beforehand in the DFT code, with the same PAW files. A threshold shift is the vacuum step of a blank, which is the same stack with a layer of HfO₂, less this stack's. The blank's layer has as many cations as this one. What HSE06 adds to the blank is taken from a blank with eight. No cell was tested for whether bonds still join the silica to the hafnia.", "check_against_measurements": "At this dose the method failed its check. With La, Al and Y, mean shifts from the blank were 0.37 V off, where predicting no shift gives 0.29, though the three came out in the measured order. From the stack with no layer, which wasn't the check's zero, they were 0.20 V off. The measured values were interpolated or scaled from other doses, and the other elements and quantities are unchecked at this one. Measured with Al alone, in other stacks: +40 mV for each 10¹⁴/cm² (Suarez-Segovia et al., IEEE Electron Device Letters), and +0.12 V for 0.56 nm of its oxide (Zheng et al., IEEE Transactions on Electron Devices, 2022). Measured with Ta alone, in other stacks: about +0.1 V from a cap of unknown dose (Sato et al., VLSI Symposium 2008).", "limits": "There is no silicon channel, gate metal or fixed charge, and the layer was put at the interface by hand. The potentials have no explicit long-range electrostatics. PET-MAD's energies favour large dipoles more than r²SCAN's do, so it probably exaggerates differences between layers. The slab's free faces can set its gap. The melt's height is fixed by an assumed volume for each oxide, which the added thickness mostly repeats.", "note": "This is one small glass. Its step scatters from glass to glass by 0.6 to 1.2 V, depending on the layer, so only the mean of many is a prediction. A state's shares are as the DFT code divides it among the atoms, and another division would give other shares.", "zero_of_the_shifts": "The blank only adds HfO₂ to HfO₂, which should shift nothing, yet its vacuum step lies 0.41 ± 0.05 V from that of the stack with no layer, for an unknown cause. So the zero of these shifts is unsure by about that much, and those from the blank were mostly more negative than the measured ones.", "threshold_shift_of_all_cells_V": {"mean": 0.024, "standard_error": 0.073, "cells": 128, "mean_from_the_stack_with_no_layer": 0.434}, "r2SCAN": {"vacuum_step_hafnia_less_silica_eV": -1.519, "slab_gap_eV": 4.086, "highest_filled_state_shares": {"O": 0.95, "Si": 0.0, "Hf": 0.05, "Al": 0.0, "Ta": 0.0}, "lowest_empty_state_shares": {"O": 0.34, "Si": 0.0, "Hf": 0.08, "Al": 0.01, "Ta": 0.58}, "threshold_shift_V": 0.373, "largest_force_left_eV_per_angstrom": 0.718, "dopants": {"Al": {"effective_coordination_number": 3.9, "oxygen_bond_angstrom": 1.774, "share_of_its_oxygens_on_Si": 0.36, "share_of_its_oxygens_on_Hf": 0.5}, "Ta": {"effective_coordination_number": 5.32, "oxygen_bond_angstrom": 1.959, "share_of_its_oxygens_on_Si": 0.07, "share_of_its_oxygens_on_Hf": 0.68}}, "Si_O_Si_bridges": 43, "oxygens_on_one_Si": 10, "O_O_bonds": 0}, "structure_from_the_learned_potentials": {"cell_angstrom": [10.5, 10.5, 30.0], "elements": "O Si Si O O Si Si O O Si O O Si O O O O O Si O O O O O O O O O Si O O Si O O O Si Si O O O Si O O O Si O O Si O O Si Si Si O Si O O O O Si O O Si Si Si O Si Si O O O O O O Hf O Hf Hf O O O O Hf Hf O Hf O O O O O O Hf Hf O O Hf Hf O O Hf O O Hf Hf O O O O Hf Hf O O Hf O O Hf O O O O O Hf O O Hf O Hf O Hf O O O O Hf O O O Hf O O O O Hf O O O O Al Ta Al O Al O O O O O Al Ta O O O Al Ta O O O O Al Ta Ta Ta O O O O O O O", "tags": "011101000001011010001111010101010000000011110111101000111001010111011001112211222121221112221211221122122221111211211122121212111222221211221121111111111111111111111111111111111111", "positions_angstrom": [[0.079, 10.281, 7.476], [8.21, 2.291, 14.071], [7.753, 5.512, 10.351], [0.856, 3.834, 9.669], [1.404, 2.57, 7.272], [6.762, 3.428, 8.883], [5.028, 10.358, 6.84], [2.867, 2.865, 5.162], [10.083, 4.404, 7.496], [9.795, 4.608, 5.884], [2.537, 8.238, 8.245], [5.275, 3.431, 9.578], [1.362, 2.436, 5.651], [8.967, 9.276, 11.404], [6.09, 0.609, 10.825], [9.0, 10.304, 5.317], [9.457, 6.762, 14.557], [5.268, 10.115, 8.42], [1.043, 3.939, 8.072], [8.203, 4.44, 5.533], [6.443, 8.682, 10.272], [6.293, 5.342, 11.121], [9.923, 0.686, 9.892], [0.749, 8.964, 10.029], [4.459, 1.349, 6.537], [6.969, 2.655, 15.137], [0.972, 0.906, 5.26], [3.989, 9.487, 10.684], [0.024, 10.211, 5.839], [7.518, 2.568, 10.049], [4.045, 9.175, 6.308], [4.865, 4.643, 10.621], [6.815, 3.069, 7.316], [0.403, 8.743, 5.318], [2.076, 5.134, 7.677], [9.358, 0.05, 8.528], [3.682, 5.298, 7.899], [0.218, 3.483, 5.124], [10.279, 6.094, 5.435], [7.656, 1.917, 5.198], [3.795, 8.59, 12.039], [0.634, 0.133, 12.205], [9.61, 6.937, 17.567], [3.218, 7.154, 11.672], [0.621, 7.326, 6.058], [3.998, 5.496, 9.497], [5.551, 2.813, 12.086], [5.406, 9.895, 10.023], [8.29, 7.004, 10.311], [2.228, 7.192, 5.847], [10.37, 10.003, 10.953], [4.264, 2.882, 6.008], [7.805, 0.562, 6.062], [8.265, 0.832, 7.607], [6.736, 1.974, 11.385], [3.742, 4.451, 11.907], [7.416, 4.918, 8.884], [6.435, 10.212, 6.058], [4.238, 3.925, 7.266], [2.014, 0.364, 13.054], [4.31, 6.599, 7.146], [0.808, 6.435, 9.878], [3.308, 7.849, 6.856], [0.238, 5.066, 10.556], [1.1, 7.776, 8.964], [8.602, 9.155, 8.859], [7.058, 3.302, 5.746], [8.038, 8.568, 10.256], [2.701, 9.349, 13.044], [5.545, 3.432, 5.129], [0.199, 7.421, 7.642], [7.861, 1.865, 12.548], [4.515, 7.218, 21.166], [4.741, 9.239, 18.812], [4.259, 3.759, 23.35], [0.378, 3.762, 24.825], [3.143, 0.25, 18.748], [0.405, 9.101, 20.755], [5.675, 5.514, 22.867], [3.145, 5.509, 23.062], [2.819, 0.258, 24.873], [1.877, 1.763, 19.346], [6.923, 2.008, 24.451], [5.564, 5.52, 20.621], [8.396, 5.509, 23.063], [6.924, 9.008, 24.451], [5.677, 0.338, 16.918], [1.807, 3.871, 20.856], [3.875, 2.824, 14.642], [8.068, 7.257, 24.874], [5.628, 3.762, 24.822], [5.672, 2.012, 22.865], [0.229, 5.18, 14.124], [1.674, 9.006, 24.452], [9.663, 3.673, 21.306], [4.42, 1.993, 19.252], [1.674, 5.508, 24.453], [4.261, 7.259, 23.352], [10.03, 7.288, 21.17], [0.026, 4.004, 18.977], [1.674, 2.008, 24.451], [0.378, 0.262, 24.824], [7.258, 5.687, 16.116], [9.511, 3.759, 23.351], [9.51, 7.26, 23.351], [0.377, 7.263, 24.827], [0.423, 2.013, 22.867], [4.369, 5.127, 19.011], [4.512, 3.776, 21.185], [8.755, 7.934, 15.925], [8.386, 7.365, 19.296], [3.146, 9.008, 23.063], [8.096, 3.602, 17.489], [2.036, 9.018, 15.632], [8.069, 0.258, 24.873], [1.312, 6.289, 19.224], [0.409, 2.171, 20.676], [1.954, 6.111, 14.02], [2.819, 7.256, 24.875], [3.145, 2.011, 23.062], [2.186, 9.78, 17.333], [8.396, 9.01, 23.062], [3.1, 3.563, 19.339], [2.82, 3.758, 24.876], [6.763, 5.795, 18.903], [9.51, 0.26, 23.349], [2.116, 9.626, 20.054], [5.745, 1.891, 20.731], [10.168, 0.348, 21.294], [4.259, 0.26, 23.35], [5.627, 0.263, 24.823], [0.425, 5.513, 22.868], [8.396, 2.01, 23.061], [5.627, 7.262, 24.826], [5.524, 8.992, 20.714], [0.424, 9.012, 22.867], [8.905, 5.528, 19.912], [7.006, 7.667, 20.689], [6.924, 5.508, 24.452], [5.674, 9.012, 22.868], [6.908, 0.27, 20.08], [9.162, 1.833, 19.518], [8.07, 3.758, 24.875], [0.317, 5.358, 20.711], [9.154, 4.816, 10.867], [3.45, 1.601, 16.835], [1.641, 7.09, 16.482], [5.266, 3.697, 16.813], [3.985, 2.783, 12.854], [5.608, 8.905, 17.022], [9.766, 0.499, 16.142], [0.512, 1.684, 16.659], [8.422, 0.233, 19.048], [7.271, 8.247, 17.767], [5.38, 0.676, 14.319], [4.167, 9.023, 15.552], [6.801, 8.777, 15.34], [5.177, 8.569, 12.857], [2.555, 5.774, 12.423], [5.224, 1.894, 15.764], [2.867, 1.542, 12.406], [0.916, 5.047, 12.035], [10.179, 4.821, 16.179], [5.459, 9.423, 14.297], [1.959, 2.57, 15.983], [4.898, 7.016, 16.965], [2.135, 4.08, 17.34], [9.116, 1.151, 14.683], [1.824, 0.476, 14.684], [8.397, 4.324, 15.887], [8.602, 3.689, 19.237], [5.78, 5.42, 17.312], [0.824, 5.786, 17.452], [6.962, 3.506, 20.318], [4.531, 0.237, 21.255], [9.309, 9.208, 19.48], [10.293, 9.266, 15.742], [8.573, 0.225, 17.349], [8.9, 3.812, 14.208], [1.287, 3.459, 14.498]]}, "structure_after_r2SCAN": {"cell_angstrom": [10.5, 10.5, 30.0], "elements": "O Si Si O O Si Si O O Si O O Si O O O O O Si O O O O O O O O O Si O O Si O O O Si Si O O O Si O O O Si O O Si O O Si Si Si O Si O O O O Si O O Si Si Si O Si Si O O O O O O Hf O Hf Hf O O O O Hf Hf O Hf O O O O O O Hf Hf O O Hf Hf O O Hf O O Hf Hf O O O O Hf Hf O O Hf O O Hf O O O O O Hf O O Hf O Hf O Hf O O O O Hf O O O Hf O O O O Hf O O O O Al Ta Al O Al O O O O O Al Ta O O O Al Ta O O O O Al Ta Ta Ta O O O O O O O", "tags": "011101000001011010001111010101010000000011110111101000111001010111011001112211222121221112221211221122122221111211211122121212111222221211221121111111111111111111111111111111111111", "positions_angstrom": [[0.079, 10.281, 7.476], [8.628, 1.919, 13.955], [7.894, 5.49, 10.37], [0.892, 3.78, 9.662], [1.404, 2.57, 7.272], [6.897, 3.392, 8.883], [5.028, 10.358, 6.84], [2.867, 2.865, 5.162], [10.083, 4.404, 7.496], [9.795, 4.608, 5.884], [2.537, 8.238, 8.245], [5.424, 3.418, 9.598], [1.362, 2.436, 5.651], [9.058, 9.241, 11.406], [6.293, 0.524, 10.777], [9.0, 10.304, 5.317], [9.762, 6.592, 14.502], [5.268, 10.115, 8.42], [1.043, 3.939, 8.072], [8.203, 4.44, 5.533], [6.539, 8.6, 10.182], [6.409, 5.364, 11.095], [9.962, 0.655, 9.9], [0.787, 8.918, 10.008], [4.459, 1.349, 6.537], [7.335, 2.077, 14.995], [0.972, 0.906, 5.26], [4.141, 9.427, 10.684], [0.024, 10.211, 5.839], [7.699, 2.488, 9.976], [4.045, 9.175, 6.308], [5.007, 4.666, 10.556], [6.815, 3.069, 7.316], [0.403, 8.743, 5.318], [2.076, 5.134, 7.677], [9.358, 0.05, 8.528], [3.682, 5.298, 7.899], [0.218, 3.483, 5.124], [10.279, 6.094, 5.435], [7.656, 1.917, 5.198], [4.056, 8.428, 11.956], [0.907, 0.016, 12.109], [10.25, 6.659, 17.311], [3.437, 7.029, 11.54], [0.621, 7.326, 6.058], [4.066, 5.462, 9.478], [5.915, 2.694, 12.126], [5.535, 9.85, 9.983], [8.438, 6.975, 10.29], [2.228, 7.192, 5.847], [10.461, 9.971, 10.933], [4.264, 2.882, 6.008], [7.805, 0.562, 6.062], [8.265, 0.832, 7.607], [7.023, 1.847, 11.344], [3.974, 4.336, 11.866], [7.589, 4.865, 8.912], [6.435, 10.212, 6.058], [4.238, 3.925, 7.266], [2.336, 0.243, 12.865], [4.31, 6.599, 7.146], [0.867, 6.398, 9.855], [3.308, 7.849, 6.856], [0.347, 5.032, 10.551], [1.118, 7.747, 8.943], [8.654, 9.137, 8.846], [7.058, 3.302, 5.746], [8.136, 8.529, 10.244], [2.997, 9.194, 13.024], [5.545, 3.432, 5.129], [0.199, 7.421, 7.642], [8.226, 1.629, 12.406], [5.416, 6.712, 20.963], [5.469, 8.708, 18.617], [5.266, 3.237, 23.136], [1.384, 3.24, 24.611], [3.901, -0.243, 18.31], [1.275, 8.528, 20.481], [6.682, 4.992, 22.654], [4.152, 4.987, 22.848], [3.826, -0.264, 24.659], [2.626, 1.218, 18.997], [7.93, 1.486, 24.237], [6.34, 4.956, 20.462], [9.403, 4.987, 22.849], [7.931, 8.486, 24.237], [5.794, -0.135, 16.751], [2.66, 3.414, 20.221], [4.293, 2.481, 14.471], [9.075, 6.736, 24.66], [6.635, 3.24, 24.609], [6.679, 1.49, 22.651], [0.512, 5.116, 13.989], [2.681, 8.485, 24.238], [10.637, 3.107, 20.992], [5.191, 1.483, 18.986], [2.681, 4.986, 24.239], [5.268, 6.737, 23.138], [10.904, 6.755, 21.023], [0.737, 3.862, 18.51], [2.681, 1.486, 24.237], [1.385, -0.26, 24.61], [7.751, 5.104, 16.02], [10.518, 3.237, 23.137], [10.517, 6.739, 23.137], [1.384, 6.742, 24.613], [1.43, 1.491, 22.653], [5.084, 4.525, 18.89], [5.53, 3.219, 21.105], [9.348, 7.926, 15.912], [9.144, 6.831, 19.104], [4.153, 8.486, 22.849], [8.81, 3.059, 17.321], [2.588, 8.394, 15.297], [9.076, -0.264, 24.659], [1.927, 6.108, 19.021], [1.36, 1.57, 20.47], [2.159, 6.258, 13.867], [3.826, 6.734, 24.661], [4.152, 1.489, 22.848], [2.884, 9.417, 16.874], [9.402, 8.488, 22.849], [3.83, 2.942, 18.511], [3.827, 3.236, 24.662], [7.428, 5.395, 18.749], [10.516, -0.262, 23.136], [2.919, 9.139, 19.7], [6.517, 1.418, 20.464], [11.072, -0.203, 21.067], [5.266, -0.262, 23.136], [6.634, -0.259, 24.609], [1.432, 4.992, 22.654], [9.403, 1.488, 22.847], [6.634, 6.74, 24.612], [6.385, 8.525, 20.482], [1.431, 8.49, 22.653], [9.644, 5.019, 19.785], [7.926, 7.328, 20.52], [7.931, 4.986, 24.238], [6.681, 8.49, 22.654], [7.753, -0.196, 19.752], [10.122, 1.296, 19.188], [9.077, 3.236, 24.661], [1.191, 4.867, 20.442], [9.279, 4.808, 10.963], [3.814, 1.491, 16.745], [2.344, 6.73, 16.362], [5.701, 3.207, 16.748], [4.29, 2.622, 12.684], [6.125, 8.329, 16.833], [10.481, 0.194, 15.814], [0.91, 1.591, 16.381], [9.268, -0.295, 18.775], [7.875, 7.762, 17.534], [5.648, 0.236, 14.142], [4.74, 8.375, 15.304], [7.317, 8.513, 15.179], [5.48, 8.279, 12.665], [2.784, 5.678, 12.337], [5.622, 1.446, 15.572], [3.229, 1.357, 12.144], [1.16, 4.972, 11.955], [10.722, 4.595, 15.96], [5.923, 9.015, 14.136], [2.391, 2.298, 15.527], [5.475, 6.516, 16.851], [2.753, 3.894, 16.885], [9.563, 0.749, 14.461], [2.215, 0.571, 14.452], [9.037, 3.972, 15.847], [9.472, 3.144, 19.034], [6.338, 4.914, 17.238], [1.445, 5.422, 17.308], [7.839, 2.963, 20.022], [5.451, -0.253, 21.064], [10.132, 8.689, 19.273], [11.051, 8.987, 15.374], [9.382, -0.558, 17.017], [9.311, 3.427, 14.162], [1.829, 3.469, 14.213]]}, "run_times": ["melt and quench of 2 cells with the learned potential PET-MAD, 64 runs (180 atoms): 3,320 to 6,117 s each on 4 vCPUs (AMD EPYC, Intel Xeon).", "r²SCAN relaxation, 128 runs (180 atoms): 128 to 906 s each on 16 vCPUs (AMD EPYC, Intel Xeon).", "HSE06 single point, 4 runs (180 atoms): 454 to 671 s each on 16 vCPUs (AMD EPYC)."]}